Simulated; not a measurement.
{"formula": "C4H14ClErO9", "space_group": "C2/c", "property": "electric field gradients and quadrupole couplings", "method": {"name": "r²SCAN+rVV10", "program": "our DFT code", "known_error": "In our tests on 74 crystals, 83 quadrupole couplings of various elements lay typically 10% from the measured ones, and within 25% four times in five, though small ones can be far off."}, "notes": ["The gradients are for atoms at rest. Vzz is the tensor's principal value of largest size. A coupling is the size of eQVzz/h, for the isotope's tabulated quadrupole moment Q (Stone, IAEA, INDC(NDS)-0833, 2021). A site's number counts its element's sites in the structure's order.", "Our tests had no ²H. Where water or a CH₃, NH₃ or NH₄ group turns, a measured coupling is an average, and can be far smaller.", "Any hyperfine field from the 4f moments of Er is left out.", "The remaining notes are on the crystal's structure and ground state.", "Er is calculated as trivalent, with its 4f electrons held in the core, so their moment and levels are left out. Its PAW file is pslibrary's, regenerated with an added f projector that was set by agreement with VASP.", "The gap in r²SCAN+rVV10 is usually too narrow, but the 4f levels that are left out, above all Pr's and Tb's, can really lie inside a wide gap, and make the real one narrower still."], "caution": "Some of these results are doubtful; see the notes after them.", "structure": {"cell": {"a": 12.992, "b": 11.396, "c": 7.671, "beta": 109.88}, "sites": [["Er", "4e", 0, 0.0566, 0.25], ["H", "8f", 0.0554, 0.3095, 0.3354], ["H", "8f", 0.0973, 0.4948, 0.4216], ["H", "8f", 0.095, 0.4111, 0.5808], ["H", "8f", 0.1595, 0.1308, 0.5934], ["H", "8f", 0.1711, 0.2905, 0.1001], ["H", "8f", 0.2348, 0.1095, 0.474], ["H", "8f", 0.2303, 0.3193, 0.8201], ["C", "8f", 0.1351, 0.1335, 0.9481], ["C", "8f", 0.2164, 0.2237, 0.0538], ["O", "4e", 0, 0.2592, 0.25], ["O", "8f", 0.0701, 0.0885, 0.0212], ["O", "8f", 0.1319, 0.0967, 0.7915], ["O", "8f", 0.131, 0.4235, 0.4887], ["O", "8f", 0.1603, 0.1322, 0.4661], ["Cl", "4e", 0, 0.6273, 0.25]], "relaxed_in": "r²SCAN+rVV10", "starting_structure": "a measured one from the Crystallography Open Database"}, "values": {"sites": {"Er": {"Vzz_1e21_V_per_m2": null}, "H1": {"Vzz_1e21_V_per_m2": 3.48, "asymmetry": 0.12, "isotope": "2H", "quadrupole_coupling_size_MHz": 0.241, "highest_NQR_line_MHz": 0.188}, "H2": {"Vzz_1e21_V_per_m2": 3.47, "asymmetry": 0.12, "isotope": "2H", "quadrupole_coupling_size_MHz": 0.24, "highest_NQR_line_MHz": 0.187}, "H3": {"Vzz_1e21_V_per_m2": 3.53, "asymmetry": 0.12, "isotope": "2H", "quadrupole_coupling_size_MHz": 0.244, "highest_NQR_line_MHz": 0.19}, "H4": {"Vzz_1e21_V_per_m2": 3.38, "asymmetry": 0.13, "isotope": "2H", "quadrupole_coupling_size_MHz": 0.234, "highest_NQR_line_MHz": 0.183}, "H5": {"Vzz_1e21_V_per_m2": 2.74, "asymmetry": 0.04, "isotope": "2H", "quadrupole_coupling_size_MHz": 0.189, "highest_NQR_line_MHz": 0.144}, "H6": {"Vzz_1e21_V_per_m2": 3.26, "asymmetry": 0.14, "isotope": "2H", "quadrupole_coupling_size_MHz": 0.225, "highest_NQR_line_MHz": 0.177}, "H7": {"Vzz_1e21_V_per_m2": 2.74, "asymmetry": 0.04, "isotope": "2H", "quadrupole_coupling_size_MHz": 0.189, "highest_NQR_line_MHz": 0.144}, "C1": {"Vzz_1e21_V_per_m2": 4.22, "asymmetry": 0.51}, "C2": {"Vzz_1e21_V_per_m2": 0.8, "asymmetry": 0.72}, "O1": {"Vzz_1e21_V_per_m2": -13.5, "asymmetry": 0.72, "isotope": "17O", "quadrupole_coupling_size_MHz": 8.36, "highest_NQR_line_MHz": 2.32}, "O2": {"Vzz_1e21_V_per_m2": 10.7, "asymmetry": 0.97, "isotope": "17O", "quadrupole_coupling_size_MHz": 6.64, "highest_NQR_line_MHz": 1.77}, "O3": {"Vzz_1e21_V_per_m2": -11.2, "asymmetry": 0.68, "isotope": "17O", "quadrupole_coupling_size_MHz": 6.96, "highest_NQR_line_MHz": 1.94}, "O4": {"Vzz_1e21_V_per_m2": -13.1, "asymmetry": 0.81, "isotope": "17O", "quadrupole_coupling_size_MHz": 8.12, "highest_NQR_line_MHz": 2.21}, "O5": {"Vzz_1e21_V_per_m2": -13.5, "asymmetry": 0.73, "isotope": "17O", "quadrupole_coupling_size_MHz": 8.33, "highest_NQR_line_MHz": 2.31}, "Cl": {"Vzz_1e21_V_per_m2": 2.21, "asymmetry": 0.27, "Vzz_axis": "at 14° to the line to its nearest atom, an H", "isotope": "35Cl", "quadrupole_coupling_size_MHz": 4.37, "highest_NQR_line_MHz": 2.21}}}, "ground_state": {"method": "r²SCAN+rVV10", "program": "our DFT code", "energy_above_hull_meV_per_atom": 39, "magnetic_order_without_4f_moments": "none"}, "notes_on_the_results": {"notes": ["In 10²¹ V/m², Vzz comes out as +4.63 (asymmetry 0.51) at Er. That isn't given as a value, since the 4f electrons are frozen as a round shell, which leaves out their own gradient.", "By Löwdin's projections, Cl's p orbital along the axis of Vzz holds 1.84 electrons, and the two across it 1.89 each on average. These counts move charge from anions to cations, so they compare only between sites with like neighbours, and to about 0.03 electron. In our tests an imbalance of under 0.2 electron followed the gradient poorly.", "Where the asymmetry is near 1, Vzz's sign and axis say little."]}, "run_times": {"this_property": ["Our DFT code, r²SCAN+rVV10 single point with electric field gradients (58 atoms, 75 k-points): 25 s on 16 vCPUs (AMD EPYC).", "Our DFT code, r²SCAN+rVV10 single point (58 atoms, 75 k-points): 30 s on 16 vCPUs (AMD EPYC).", "Together these used 15 vCPU-minutes."]}}